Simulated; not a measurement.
{"formula": "ZnSiSb2", "space_group": "I-42d", "property": "point defect", "of": {"defect": "Li on Zn's site"}, "method": {"name": "r²SCAN+rVV10 supercell at one k-point, searched from several starting structures in PBEsol, corrected for its size, and set against HSE06's band edges", "program": "VASP 6.6.1, with our DFT code for the band edges and the permittivity, and pydefect 0.10.1 for the correction", "known_error": "Twenty-four acceptors' levels were 0.26 eV from measured ones on average, and mostly too deep; formation energies were 0.5 eV off for Schottky and Frenkel pairs, nearly all in halides, and a like calculation of neutral oxygen vacancies was 0.8 eV off."}, "notes": ["Charges from +1 to −1 were calculated, in a supercell of 48 atoms whose images lie 11.2 Å apart. There, at one mean-value k-point, away from Γ, VASP relaxed eight defect structures with PBEsol, and then, with r²SCAN+rVV10, the best at each charge that the defect held. A relaxation stops, often at its first step in the second functional, once it is predicted to gain under 4 meV more in the first or 8 meV in the second, and that gain is counted. One that runs out of steps may have up to 50 meV left. The size correction (after Kumagai and Oba) uses a static permittivity of 14.8 to 15.1 by axis.", "Only the nearest neighbours are listed, so longer bonds may be left out.", "The remaining notes are on the crystal's structure and ground state.", "Without spin–orbit coupling, a narrow gap in r²SCAN+rVV10 of a compound of Sb, Te, Hg or Tl can be too wide as well as too narrow.", "With spin–orbit coupling a gap in r²SCAN+rVV10 is usually too narrow, so it needn't be nearer the real one than the gap without."], "caution": "Some of these results are doubtful; see the notes after them.", "structure": {"cell": {"a": 6.038, "c": 11.898}, "sites": [["Zn", "4a", 0, 0, 0], ["Si", "4b", 0, 0, 0.5], ["Sb", "8d", 0.2541, 0.25, 0.125]], "relaxed_in": "r²SCAN+rVV10", "starting_structure": "a calculated one from the Alexandria database"}, "values": {"host_band_gap_eV": 1.18, "stable_charges": [0, -1], "transition_levels": [{"charges": "0/-1", "above_valence_band_eV": 0.01, "below_conduction_band_eV": 1.16, "kind": "shallow acceptor"}], "formation_energy_with_fermi_level_at_valence_band_top_eV": {"0": 1.08, "-1": 1.1}, "formation_energy_with_fermi_level_in_mid_gap_eV": 0.51, "growth_for_these_energies": {"favours_the_defect": "most", "chemical_potentials_from_elements_at_0_K_eV": {"Li": -1.14, "Zn": -0.17}, "in_equilibrium_with": ["the phases into which the crystal would decompose, in its place", "elemental Sb", "solid ZnSb₂ (structure by analogy)", "solid LiZnSb from the Materials Project"]}}, "ground_state": {"method": "r²SCAN+rVV10", "program": "our DFT code", "energy_above_hull_meV_per_atom": 40, "magnetic_order": "none"}, "notes_on_the_results": {"notes": ["Aligned by the mean electrostatic potential, HSE06's valence-band top lies 0.19 eV below r²SCAN+rVV10's, and its conduction-band bottom 0.16 eV above r²SCAN+rVV10's, whose gap is 0.83 eV with the supercell's settings. These values leave out spin–orbit coupling, which narrows the ground state's gap by 0.19 eV. Unless it is said below, a deep level stays put while those edges move, so its depth changes by that edge's shift.", "The level (0/−1) is shallow: no deeper state of its hole was found by a search that began in PBEsol, and a hydrogen-like model with a calculated band mass of 0.22 free-electron masses binds it by roughly 0.014 eV.", "At a charge of −1, it has 4 Sb at 2.60 Å, where Zn had 4 Sb at 2.62 Å.", "These energies put the crystal 40 meV per atom above its competing phases of other formulas, so it is taken as level with them, which narrows the chemical potentials' range or fixes them.", "With the Fermi level less than 0.08 eV below the conduction-band bottom its energy is below zero, so it would form until it had pushed the Fermi level back."]}, "run_times": {"this_property": ["Our DFT code, r²SCAN single point, 2 runs (8 atoms): 7 s (75 k-points) and 12 s (200 k-points) on 4 vCPUs (AMD EPYC).", "Our DFT code, r²SCAN single point with band energies, 2 runs (8 atoms, 5×5×5 k-mesh): 12 s (bands at 24 k-points) and 17 s (bands at 70 k-points) on 4 vCPUs (AMD EPYC).", "Our DFT code, HSE06 single point with band energies (8 atoms, 75 k-points, bands at 5 k-points): 73 s on 16 vCPUs (Intel Xeon).", "Our DFT code, r²SCAN single point with band energies (8 atoms, 5×5×5 k-mesh, bands at 4 k-points): 13 s on 4 vCPUs (Intel Xeon).", "Our DFT code, r²SCAN DFPT Γ-point phonons, permittivity and Born charges with their ground state (8 atoms, 5×5×5 k-mesh, 9×9×9 k-mesh for the density and further k-points of its own for the field's response): 2.8 min on 16 vCPUs (Intel Xeon).", "pydefect, finite-size charge corrections, 7 runs: 2 to 3 s each on 4 vCPUs (AMD EPYC), summing to 19 s.", "Its runs, timed or not, include those on the perfect crystal, and any on an element, but not those behind its hull of competing phases."]}}